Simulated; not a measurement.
{"formula": "Ti3Nb2Rh", "space_group": "Cmmm", "property": "relaxed structure and formation energy", "method": {"name": "r²SCAN", "program": "dft", "known_error": "On alloys and other crystals with few anions or none in our tests, it missed measured formation enthalpies by 0.05 eV per atom and volumes by 1.5% on average. Its competing phases and elements may have used any of our builds. Put on one zero, their energies agreed within 0.13 meV per atom in nine of ten, but about one magnetic run in fifty ended in another state."}, "notes": ["A learned potential took the relaxation's first steps, and DFT finished it. No distortion of lower symmetry was looked for, except any that an order of spins or orbitals brings, so the crystal may be unstable against one.", "The hull is built from a list of measured and predicted phases of these elements, in the same method. Most of those were relaxed by a learned potential and then loosely by DFT, which in a few left the potential's cell as it was.", "In our tests the cohesive energies of 22 transition metals missed by 0.4 eV per atom on average, and a compound carries its elements' errors in proportion.", "The states at the Fermi level are averaged over about 0.1 eV.", "A label such as Ti1 counts that element's sites, in the structure's order.", "The formation energy is relative to ω-Ti (lower in r²SCAN than its usual form), bcc Nb and fcc Rh.", "Our list of phases has no other structure of this formula, so none was compared."], "structure": {"cell": {"a": 4.422, "b": 13.387, "c": 6.625}, "sites": [["Ti", "4k", 0, 0, 0.268], ["Ti", "8n", 0, 0.33, 0.2663], ["Nb", "2b", 0.5, 0, 0], ["Nb", "2c", 0.5, 0, 0.5], ["Nb", "4i", 0, 0.1663, 0], ["Rh", "4j", 0, 0.1688, 0.5]], "relaxed_in": "r²SCAN", "before_relaxation": {"source": "a calculated one from the Alexandria database", "space_group": "Cmmm", "cell": {"a": 4.463, "b": 13.486, "c": 6.582}, "sites": [["Ti", "4k", 0, 0, 0.2652], ["Ti", "8n", 0, 0.33, 0.2622], ["Nb", "2b", 0.5, 0, 0], ["Nb", "2c", 0.5, 0, 0.5], ["Nb", "4i", 0, 0.1656, 0], ["Rh", "4j", 0, 0.1683, 0.5]]}}, "values": {"formation_energy_eV_per_atom": -0.276, "energy_above_hull_meV_per_atom": 57, "cohesive_energy_eV_per_atom": 5.67, "band_gap_eV": 0.0, "states_at_fermi_level_per_eV_per_atom": 1.05, "unenhanced_sommerfeld_coefficient_mJ_per_K2_per_mol_of_atoms": 2.48, "density_g_per_cm3": 7.32, "volume_Å3_per_atom": 16.34, "magnetic_order": "none", "dimensions_of_bonding": 3, "is_polar": false, "nearest_neighbours_Å": {"Ti–Rh": 2.66, "Ti–Nb": 2.69}, "neighbours": {"Ti1": "6 Nb (2 at 2.69, 2 at 2.84 and 2 at 2.85 Å), 2 Rh at 2.73 Å and 5 Ti (1 at 3.07 and 4 at 3.17 Å)", "Ti2": "3 Rh (1 at 2.66 and 2 at 2.70 Å), 5 Nb at 2.75 to 2.88 Å and 5 Ti (2 at 3.08, 1 at 3.10 and 2 at 3.17 Å)", "Nb1": "8 Ti (4 at 2.84 and 4 at 2.88 Å) and 6 Nb (4 at 3.14 and 2 at 3.31 Å)", "Nb2": "8 Ti (4 at 2.69 and 4 at 2.75 Å), 4 Rh at 3.16 Å and 2 Nb at 3.31 Å", "Nb3": "8 Ti (2 at 2.81, 4 at 2.83 and 2 at 2.85 Å), 4 Nb (2 at 3.14 and 2 at 3.15 Å) and 2 Rh at 3.31 Å", "Rh": "8 Ti (2 at 2.66, 4 at 2.70 and 2 at 2.73 Å), 2 Rh at 3.10 Å and 4 Nb (2 at 3.16 and 2 at 3.31 Å)"}, "lowest_mixture_of_other_formulas": [{"formula": "Ti2Rh", "space_group": "I4/mmm", "share_of_atoms": 0.5, "formation_energy_eV_per_atom": -0.667, "structure_is_from": "the Materials Project"}, {"formula": "Nb", "share_of_atoms": 0.333}, {"formula": "Ti", "share_of_atoms": 0.167}], "energy_above_that_mixture_meV_per_atom": 57}, "notes_on_the_results": {"notes": ["No lower state came from starting with parallel or opposed spins."]}, "run_times": {"relaxation_and_ground_state": ["The learned potential PET-MAD, first guess at the structure, which DFT may not use (12 atoms): 13 s on 4 vCPUs (AMD EPYC).", "r²SCAN single point, 3 runs (12 atoms): from 16 s (216 k-points, light settings) to 22 s (48 k-points, spin-polarised) on 4 vCPUs (AMD EPYC), summing to 55 s.", "r²SCAN single point, 18 runs: from 8 s (12 atoms, 216 k-points, spin-polarised, light settings) to 27 s (24 atoms, 135 k-points, spin-polarised, light settings) on 16 vCPUs (AMD EPYC), summing to 4.1 min.", "r²SCAN relaxation, 2 runs (12 atoms): 16 s (192 k-points, 6 steps) and 19 s (480 k-points, 4 steps) on 16 vCPUs (AMD EPYC).", "r²SCAN single point with band energies (12 atoms, 216 k-points, bands at 214 k-points): 15 s on 16 vCPUs (AMD EPYC).", "Together these used 84 vCPU-minutes."]}}